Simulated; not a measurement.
{"formula": "AgP15", "space_group": "P-1", "property": "orbital make-up of the electronic states", "method": {"name": "r²SCAN+rVV10, with Löwdin's projections of the states", "program": "our DFT code", "known_error": "In our tests on 61 crystals, our DFT code and VASP agreed within 0.05 eV on a centre and 1 point on a share nine times in ten, but another choice of orbitals often changes a share by 10 to 60% of itself, and typically moves a centre by 0.1 eV, or by 0.3 for an early metal's d and 0.7 for a metal's p."}, "notes": ["Our DFT code projects the states on free atoms' orbitals, made orthogonal by Löwdin's method, and our own script averages over energy, so counts and shares are approximate.", "A shell's centre is the mean energy of the middle 80% of its filled states, over all its element's atoms, and its marks are the means around their 10% and 90% points. Its count includes its share of the bonds, so a formally empty shell has one too.", "Energies are from the valence-band top, and states are counted down to −12 eV, or −17 for P 3p. A shell may have gaps between its marks, so its centre is a mean and needn't be a level. Weight in a distant band can pull a mark far out, and the centre too.", "The shares of the highest filled and the lowest empty state are means over any states that are degenerate with them. Those within 0.3 eV can differ, since a flatter band nearby can outweigh that state.", "The rest of the states lies in shells that aren't named, such as most elements' outer s, or in no orbital, as between the atoms. Most metals' empty p shells aren't projected on, so their neighbours' counts and shares take in part of that weight.", "The remaining notes are on the crystal's structure and ground state.", "A crystal with this formula and space group has been made, but this one began from another, predicted structure, and needn't have the same arrangement of atoms.", "The gap in r²SCAN+rVV10 is typically 20 to 30% too narrow, by our tests."], "caution": "The crystal's structure or ground state is in some doubt; see the notes after the results.", "values": {"filled_shells": {"Ag 4d": {"electrons_per_atom": 9.8, "centre_eV": -4.13, "lower_mark_eV": -5.2, "upper_mark_eV": -2.4}, "P 3p": {"electrons_per_atom": 3.3, "centre_eV": -4.24, "lower_mark_eV": -10.3, "upper_mark_eV": -1.1}}, "shares_within_0.3_eV_of_the_valence_band_top_percent": {"P 3p": 82, "Ag 4d": 8, "the rest": 9}, "shares_within_0.3_eV_of_the_conduction_band_bottom_percent": {"P 3p": 73, "Ag 4d": 1, "the rest": 26}, "shares_of_the_highest_filled_state_percent": {"P 3p": 84, "Ag 4d": 8, "the rest": 7}, "shares_of_the_lowest_empty_state_percent": {"P 3p": 72, "Ag 4d": 2, "the rest": 26}}, "structure": {"cell": {"a": 6.986, "b": 8.995, "c": 11.191, "alpha": 100.17, "beta": 99.13, "gamma": 106.04}, "sites": [["Ag", "2i", 0.1679, 0.2753, 0.5007], ["P", "2i", 0.0568, 0.4526, 0.2276], ["P", "2i", 0.0398, 0.8372, 0.3475], ["P", "2i", 0.1099, 0.2362, 0.8539], ["P", "2i", 0.1206, 0.6518, 0.6434], ["P", "2i", 0.1682, 0.8271, 0.0722], ["P", "2i", 0.1813, 0.4949, 0.9027], ["P", "2i", 0.1966, 0.0772, 0.1479], ["P", "2i", 0.2447, 0.6856, 0.3464], ["P", "2i", 0.2684, 0.0797, 0.3506], ["P", "2i", 0.2797, 0.8824, 0.7757], ["P", "2i", 0.3668, 0.5487, 0.6286], ["P", "2i", 0.4112, 0.7758, 0.2101], ["P", "2i", 0.4591, 0.5674, 0.8263], ["P", "2i", 0.4489, -0.0021, 0.651], ["P", "2i", 0.4857, 0.1769, 0.095]], "relaxed_in": "r²SCAN+rVV10", "starting_structure": "a calculated one from the Alexandria database"}, "ground_state": {"method": "r²SCAN+rVV10", "program": "our DFT code", "energy_above_hull_meV_per_atom": 6, "magnetic_order": "none"}, "notes_on_the_results": {"notes": ["The remaining notes are on the crystal's structure and ground state.", "The crystal's relaxation moved far from the starting structure."]}, "run_times": {"this_property": ["Our DFT code, r²SCAN+rVV10 single point with density of states (32 atoms, 36 k-points, 378-point k-mesh for the density of states): 2.4 min on 16 vCPUs (AMD EPYC)."]}}